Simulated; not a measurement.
{"material": "amorphous Si₀.₇Hf₀.₃O₂ on InSb", "family": "amorphous insulators on silicon, germanium and other cubic channels", "design": {"channel": "InSb", "host": "Si", "guest": "Hf", "share": 0.3, "nitrogen": 0}, "what": "one periodic stack of amorphous Si₀.₇Hf₀.₃O₂ and InSb(001), with two interfaces", "formula": "Hf19In48O140Sb40Si45", "method": "A stack is periodic, with two abrupt interfaces on InSb(001), and has no native oxide, interlayer, hydrogen or fixed charge. Both of the channel's faces end in In. The insulator has just enough extra anions to take the electrons of the faces' cut bonds. The insulator was melted and quenched between the faces by the learned potential PET-MAD, with every mass set to 25 u, under restraints that keep the channel whole, its back bonds free of anions, the anions apart and the film unpolarised. Then r²SCAN relaxed it for up to about eight steps at one k-point, with the channel's inner planes held, and lined up the two sides by the potentials at their atoms. The insulator's edges are medians over 6 cells of the glass alone, which PET-MAD quenched and r²SCAN relaxed. They are from PBE0 with 1/ε∞ of exact exchange, in one snapshot of PET-MAD's zero-point and 300 K vibrations. The channel's edges are HSE06's at r²SCAN's lattice, with the valence edge raised as spin–orbit coupling raises r²SCAN's. The code is our DFT code, but for the channel's lattice and spin–orbit shift and the glass's ε∞, which are VASP's.", "check_against_measurements": {"summary": "This method failed its check, against internal photoemission from one group on 12 channels and photoemission from seven groups on silicon. Between channels, a change in the insulator's conduction edge over the channel's valence edge was 0.68 eV off (root mean square), where 0.5 was allowed and predicting no change gives 0.70. A change of insulator was 0.69 eV off for electrons, against 0.64, and 0.87 for holes, against 0.92. Without silica, both were about twice as far off as predicting no change. Against internal photoemission, the conduction edges of insulators other than silica lay 0.5 eV too low on silicon, on average, and 0.5 eV too high on germanium. Barriers for holes were 0.7 eV too high on average, and Al₂O₃'s and HfO₂'s on silicon 0.9 to 2.3 eV too high. Nine of the alloy channels weren't compared, SiGe among them. The channel's gap, which the barrier for electrons subtracts, is unchecked, as are the density, the permittivity and the bonds.", "properties": {}}, "caveats": ["The potential feels no long-range field, and it sets where the ions near the interface end up, and so the interface's dipole. Melting eight pairs again in r²SCAN moved their mean barriers by up to 0.7 eV, and the standard errors leave that out.", "A stack has a gap if r²SCAN gives it over 0.3 eV at its one k-point. The others are averaged in, and the mean is unsound if they are the majority.", "By our own rule, a cell is partly crystallised if its cations' strongest Bragg peak is over half a perfect crystal's. Glassy ones have 0.15 to 0.4 of it, and some lie between.", "The hybrid's gaps of these glasses can miss those of real films by about 2 eV either way. Silica's is 9.9 eV against a measured 8.9 (Afanas'ev and Stesmans, 2000)."], "caution": "Some of these results are doubtful; see the notes after them.", "this_stack": {"electron_barrier_ev": 4.516, "hole_barrier_ev": 3.913, "r2scan_gap_at_one_k_point_ev": 1.092}, "mean_of_all_stacks": {"electron_barrier_ev": 4.576, "hole_barrier_ev": 3.854, "percent_with_a_gap": 80.0}, "partly_crystallised": false, "strongest_bragg_peak_of_the_cations": 0.134, "mean_atom_of_the_channel_faces": {"bonds_to_insulator_anions": 2.188, "bonds_to_insulator_cations": 0.0, "bonds_along_the_face": 0.0, "share_with_under_four_bonds": 0.125}, "largest_force_left_ev_angstrom": 0.031, "quench_ps": 13.8, "structure_from_learned_potential": {"lattice_angstrom": [[13.113, 0.0, 0.0], [0.0, 13.113, 0.0], [0.0, 0.0, 36.045]], "sites_fractional": [["In", 0.9629, 0.9618, 0.4566], ["In", 0.254, 0.2921, 0.4384], ["In", 0.0152, 0.5631, 0.4598], ["In", 0.2561, 0.7333, 0.4487], ["In", 0.433, 0.9826, 0.4482], ["In", 0.764, 0.2654, 0.4427], ["In", 0.4628, 0.4557, 0.4666], ["In", 0.7345, 0.7759, 0.4533], ["Sb", 0.0987, 0.3999, 0.4066], ["Sb", 0.3513, 0.1286, 0.4025], ["Sb", 0.1137, 0.8631, 0.4107], ["Sb", 0.3897, 0.606, 0.4115], ["Sb", 0.6094, 0.3799, 0.4115], ["Sb", 0.8768, 0.113, 0.4079], ["Sb", 0.6027, 0.8895, 0.4083], ["Sb", 0.8611, 0.6367, 0.4124], ["In", 0.0013, 0.2497, 0.3636], ["In", 0.2337, 0.9877, 0.3626], ["In", 0.9934, 0.7444, 0.3633], ["In", 0.2494, 0.4989, 0.364], ["In", 0.499, 0.2476, 0.3633], ["In", 0.7435, 0.9979, 0.363], ["In", 0.4984, 0.7451, 0.3645], ["In", 0.7462, 0.4983, 0.3652], ["Sb", 0.125, 0.125, 0.3183], ["Sb", 0.375, 0.375, 0.3183], ["Sb", 0.125, 0.625, 0.3183], ["Sb", 0.375, 0.875, 0.3183], ["Sb", 0.625, 0.125, 0.3183], ["Sb", 0.875, 0.375, 0.3183], ["Sb", 0.625, 0.625, 0.3183], ["Sb", 0.875, 0.875, 0.3183], ["In", 0.0, 0.0, 0.2728], ["In", 0.25, 0.25, 0.2728], ["In", 0.0, 0.5, 0.2728], ["In", 0.25, 0.75, 0.2728], ["In", 0.5, 0.0, 0.2728], ["In", 0.75, 0.25, 0.2728], ["In", 0.5, 0.5, 0.2728], ["In", 0.75, 0.75, 0.2728], ["Sb", 0.125, 0.375, 0.2274], ["Sb", 0.375, 0.125, 0.2274], ["Sb", 0.125, 0.875, 0.2274], ["Sb", 0.375, 0.625, 0.2274], ["Sb", 0.625, 0.375, 0.2274], ["Sb", 0.875, 0.125, 0.2274], ["Sb", 0.625, 0.875, 0.2274], ["Sb", 0.875, 0.625, 0.2274], ["In", 0.0, 0.25, 0.1819], ["In", 0.25, 0.0, 0.1819], ["In", 0.0, 0.75, 0.1819], ["In", 0.25, 0.5, 0.1819], ["In", 0.5, 0.25, 0.1819], ["In", 0.75, 0.0, 0.1819], ["In", 0.5, 0.75, 0.1819], ["In", 0.75, 0.5, 0.1819], ["Sb", 0.125, 0.125, 0.1364], ["Sb", 0.375, 0.375, 0.1364], ["Sb", 0.125, 0.625, 0.1364], ["Sb", 0.375, 0.875, 0.1364], ["Sb", 0.625, 0.125, 0.1364], ["Sb", 0.875, 0.375, 0.1364], ["Sb", 0.625, 0.625, 0.1364], ["Sb", 0.875, 0.875, 0.1364], ["In", 0.0067, 0.9985, 0.089], ["In", 0.2495, 0.2485, 0.0923], ["In", 0.9979, 0.5044, 0.0907], ["In", 0.2441, 0.7597, 0.0894], ["In", 0.4941, 0.0027, 0.0928], ["In", 0.7493, 0.2533, 0.0932], ["In", 0.502, 0.4998, 0.0923], ["In", 0.7535, 0.7494, 0.0917], ["Sb", 0.1226, 0.3729, 0.0488], ["Sb", 0.3671, 0.1193, 0.0474], ["Sb", 0.1294, 0.8815, 0.0363], ["Sb", 0.3845, 0.6342, 0.0502], ["Sb", 0.6403, 0.3884, 0.0476], ["Sb", 0.8807, 0.1387, 0.05], ["Sb", 0.6197, 0.8736, 0.0512], ["Sb", 0.8888, 0.6422, 0.045], ["In", 0.9755, 0.2806, 0.002], ["In", 0.2782, 0.9873, 0.9876], ["In", 0.0044, 0.7533, 0.9878], ["In", 0.2751, 0.4851, 0.014], ["In", 0.5121, 0.2478, 0.0153], ["In", 0.7317, 0.0222, 0.0159], ["In", 0.5438, 0.7148, 0.0068], ["In", 0.7631, 0.5163, 0.0015], ["O", 0.2945, 0.7216, 0.5137], ["O", 0.904, 0.5671, 0.5774], ["O", 0.1983, 0.7374, 0.8325], ["O", 0.0375, 0.1909, 0.961], ["Si", 0.347, 0.8339, 0.5161], ["Hf", 0.6412, 0.3648, 0.6306], ["O", 0.9517, 0.0006, 0.7811], ["Si", 0.2055, 0.0853, 0.7543], ["Si", 0.7096, 0.6884, 0.8076], ["Si", 0.6889, 0.2147, 0.5536], ["Hf", 0.0904, 0.3025, 0.7799], ["O", 0.3989, 0.2682, 0.6912], ["O", 0.525, 0.1181, 0.7121], ["O", 0.781, 0.2806, 0.7402], ["Si", 0.8861, 0.6158, 0.5374], ["Si", 0.9971, 0.5527, 0.7709], ["O", 0.4642, 0.5891, 0.6149], ["O", 0.8742, 0.0932, 0.6249], ["Si", 0.5841, 0.7777, 0.5239], ["O", 0.3325, 0.8729, 0.4728], ["Si", 0.6555, 0.9234, 0.7974], ["O", 0.6082, 0.7673, 0.8872], ["Si", 0.4405, 0.8699, 0.9457], ["O", 0.6452, 0.6178, 0.9827], ["O", 0.8323, 0.3263, 0.4864], ["O", 0.4265, 0.0687, 0.8129], ["O", 0.9224, 0.3608, 0.5502], ["O", 0.2163, 0.3952, 0.7955], ["O", 0.8037, 0.9852, 0.9691], ["O", 0.9875, 0.0225, 0.6895], ["O", 0.2753, 0.4964, 0.6197], ["O", 0.5298, 0.0282, 0.5853], ["O", 0.0557, 0.9907, 0.8408], ["Si", 0.8889, 0.6513, 0.8638], ["O", 0.785, 0.9142, 0.9023], ["O", 0.2774, 0.3194, 0.9359], ["O", 0.4893, 0.2175, 0.774], ["Hf", 0.8182, 0.8759, 0.5385], ["O", 0.5616, 0.9482, 0.7705], ["Si", 0.7563, 0.5858, 0.6563], ["Si", 0.3901, 0.3875, 0.703], ["O", 0.3099, 0.0821, 0.9408], ["Si", 0.5918, 0.4235, 0.5499], ["O", 0.073, 0.4651, 0.7527], ["Si", 0.7941, 0.5926, 0.7381], ["Si", 0.3916, 0.3397, 0.9531], ["Si", 0.9204, 0.242, 0.5653], ["O", 0.2427, 0.0356, 0.861], ["O", 0.6187, 0.7183, 0.4875], ["O", 0.3185, 0.8487, 0.9423], ["O", 0.7982, 0.361, 0.8087], ["O", 0.6211, 0.6204, 0.8269], ["Hf", 0.9311, 0.4787, 0.9352], ["Hf", 0.6067, 0.6147, 0.5993], ["O", 0.7319, 0.7973, 0.9568], ["Si", 0.6442, 0.2774, 0.8791], ["O", 0.4406, 0.3652, 0.8094], ["O", 0.6576, 0.8839, 0.5252], ["O", 0.3888, 0.3842, 0.9947], ["O", 0.6186, 0.3985, 0.8798], ["Hf", 0.2722, 0.1522, 0.8921], ["O", 0.9177, 0.6082, 0.7439], ["O", 0.6352, 0.2016, 0.595], ["O", 0.8928, 0.3526, 0.902], ["Si", 0.8988, 0.4096, 0.5077], ["O", 0.9455, 0.5037, 0.8063], ["O", 0.0192, 0.3117, 0.8271], ["O", 0.6564, 0.5093, 0.6486], ["O", 0.5839, 0.2199, 0.8479], ["O", 0.4923, 0.141, 0.6421], ["Si", 0.3751, 0.5442, 0.6405], ["O", 0.1439, 0.8721, 0.8905], ["O", 0.3141, 0.266, 0.8541], ["O", 0.0509, 0.0507, 0.4902], ["O", 0.0667, 0.4551, 0.6163], ["O", 0.7995, 0.1914, 0.9421], ["O", 0.8914, 0.2296, 0.6806], ["O", 0.7596, 0.9592, 0.7774], ["Si", 0.5088, 0.3403, 0.7722], ["Si", 0.8505, 0.2364, 0.9042], ["O", 0.3353, 0.637, 0.6669], ["Hf", 0.6417, 0.9205, 0.8879], ["Si", 0.1363, 0.866, 0.6507], ["O", 0.9138, 0.5319, 0.8775], ["O", 0.8374, 0.8806, 0.4805], ["O", 0.8901, 0.4006, 0.9811], ["O", 0.2068, 0.7905, 0.6746], ["O", 0.3511, 0.353, 0.4731], ["Si", 0.6816, 0.1531, 0.9447], ["Si", 0.5253, 0.4699, 0.8945], ["O", 0.4712, 0.4039, 0.7369], ["O", 0.659, 0.3238, 0.5362], ["O", 0.6522, 0.1227, 0.527], ["Si", 0.7887, 0.001, 0.6247], ["O", 0.9941, 0.6419, 0.5162], ["O", 0.4717, 0.8388, 0.5233], ["O", 0.1248, 0.0095, 0.559], ["O", 0.9792, 0.2506, 0.7473], ["O", 0.8417, 0.0966, 0.7332], ["O", 0.9995, 0.7003, 0.8512], ["Hf", 0.515, 0.6683, 0.8597], ["O", 0.8094, 0.1962, 0.5583], ["O", 0.4194, 0.7182, 0.8189], ["Si", 0.0796, 0.7253, 0.8182], ["O", 0.5746, 0.5791, 0.9067], ["O", 0.0076, 0.4305, 0.4892], ["Si", 0.5037, 0.2026, 0.6813], ["O", 0.1368, 0.2481, 0.8995], ["Si", 0.9291, 0.9151, 0.6823], ["Si", 0.9423, 0.1835, 0.6432], ["O", 0.8318, 0.9216, 0.6553], ["O", 0.0164, 0.5926, 0.961], ["Si", 0.1365, 0.6053, 0.9484], ["Hf", 0.9142, 0.4469, 0.6093], ["O", 0.9464, 0.1651, 0.8943], ["O", 0.8396, 0.521, 0.512], ["O", 0.9362, 0.9672, 0.5406], ["Si", 0.1573, 0.5375, 0.6152], ["O", 0.6638, 0.5184, 0.5634], ["Hf", 0.444, 0.2019, 0.8309], ["O", 0.017, 0.8441, 0.6631], ["O", 0.4869, 0.9326, 0.9099], ["Si", 0.136, 0.9844, 0.874], ["Si", 0.8186, 0.8828, 0.9447], ["O", 0.6702, 0.8045, 0.8097], ["Si", 0.8571, 0.987, 0.7529], ["O", 0.637, 0.1429, 0.9868], ["Si", 0.0973, 0.0711, 0.679], ["O", 0.2192, 0.4324, 0.8797], ["O", 0.0627, 0.1588, 0.6499], ["O", 0.0775, 0.4136, 0.9328], ["Si", 0.3098, 0.68, 0.8333], ["Si", 0.5822, 0.1005, 0.616], ["O", 0.002, 0.1639, 0.5487], ["Hf", 0.2244, 0.7602, 0.9096], ["O", 0.0846, 0.6328, 0.7871], ["O", 0.1496, 0.6279, 0.9047], ["O", 0.6318, 0.0536, 0.9236], ["Si", 0.2207, 0.6684, 0.6791], ["Si", 0.0502, 0.1681, 0.9184], ["O", 0.7745, 0.9446, 0.5854], ["O", 0.1558, 0.5994, 0.5757], ["Hf", 0.4662, 0.0626, 0.7589], ["Si", 0.028, 0.0483, 0.5341], ["O", 0.5869, 0.7245, 0.5631], ["Hf", 0.2191, 0.521, 0.7576], ["O", 0.2916, 0.8977, 0.5492], ["O", 0.321, 0.0545, 0.7459], ["O", 0.5168, 0.4622, 0.5182], ["Si", 0.1725, 0.8969, 0.5642], ["O", 0.284, 0.4284, 0.7217], ["Si", 0.8767, 0.2136, 0.7257], ["O", 0.1507, 0.9876, 0.7742], ["O", 0.4476, 0.2288, 0.9601], ["O", 0.5021, 0.7699, 0.9558], ["O", 0.8629, 0.5272, 0.651], ["Hf", 0.4705, 0.0851, 0.9351], ["O", 0.2887, 0.5701, 0.8114], ["O", 0.8227, 0.6963, 0.8974], ["O", 0.1103, 0.0625, 0.9092], ["O", 0.4457, 0.511, 0.8628], ["O", 0.5425, 0.3883, 0.5897], ["O", 0.1126, 0.8148, 0.5386], ["O", 0.151, 0.1158, 0.7151], ["O", 0.7632, 0.2435, 0.8727], ["O", 0.4595, 0.0429, 0.4984], ["O", 0.1831, 0.1849, 0.7803], ["O", 0.3383, 0.6916, 0.8785], ["O", 0.4597, 0.4085, 0.9254], ["O", 0.7946, 0.5482, 0.9449], ["Si", 0.1756, 0.3671, 0.9133], ["O", 0.7235, 0.6743, 0.6274], ["Hf", 0.3141, 0.4216, 0.8371], ["O", 0.7267, 0.6629, 0.7648], ["O", 0.1531, 0.6301, 0.4739], ["O", 0.2064, 0.6341, 0.722], ["Hf", 0.6989, 0.6693, 0.9299], ["O", 0.4447, 0.9667, 0.9759], ["O", 0.8179, 0.6636, 0.8273], ["O", 0.7727, 0.4746, 0.7472], ["O", 0.8829, 0.8939, 0.7237], ["Hf", 0.144, 0.6717, 0.5292], ["O", 0.9326, 0.839, 0.9499], ["O", 0.4268, 0.1399, 0.8875], ["O", 0.9487, 0.2678, 0.6091], ["O", 0.4223, 0.4557, 0.6676], ["O", 0.1574, 0.7258, 0.9626], ["Si", 0.053, 0.9524, 0.7978], ["O", 0.6263, 0.3654, 0.7776], ["O", 0.7794, 0.3655, 0.6128], ["O", 0.6189, 0.242, 0.9221], ["O", 0.8263, 0.7247, 0.5397], ["Si", 0.7457, 0.3696, 0.7681], ["Hf", 0.9067, 0.3996, 0.8419], ["O", 0.1662, 0.9828, 0.6608], ["O", 0.0478, 0.8289, 0.7978], ["O", 0.596, 0.283, 0.6738], ["O", 0.6415, 0.976, 0.8384], ["O", 0.6774, 0.0458, 0.6369], ["O", 0.1605, 0.8563, 0.6066], ["O", 0.2233, 0.5313, 0.9639], ["Hf", 0.5604, 0.0069, 0.5335], ["O", 0.7573, 0.6281, 0.6981], ["O", 0.1406, 0.6147, 0.6507]]}, "structure_after_r2scan": {"lattice_angstrom": [[13.113, 0.0, 0.0], [0.0, 13.113, 0.0], [0.0, 0.0, 36.045]], "sites_fractional": [["In", 0.9715, 0.959, 0.457], ["In", 0.2493, 0.2932, 0.4407], ["In", 0.0258, 0.5558, 0.4592], ["In", 0.2629, 0.7315, 0.4481], ["In", 0.4362, 0.9817, 0.4479], ["In", 0.7642, 0.2565, 0.4457], ["In", 0.4732, 0.4535, 0.4646], ["In", 0.7407, 0.7728, 0.4528], ["Sb", 0.0999, 0.3988, 0.4046], ["Sb", 0.349, 0.1298, 0.4042], ["Sb", 0.1184, 0.8598, 0.4108], ["Sb", 0.3957, 0.6059, 0.4106], ["Sb", 0.6158, 0.3732, 0.4113], ["Sb", 0.8783, 0.1088, 0.4092], ["Sb", 0.6063, 0.8882, 0.4089], ["Sb", 0.8673, 0.6331, 0.4134], ["In", 0.998, 0.2465, 0.3637], ["In", 0.2348, 0.9887, 0.3628], ["In", 0.9937, 0.7443, 0.3634], ["In", 0.2527, 0.501, 0.3638], ["In", 0.4972, 0.2453, 0.3637], ["In", 0.7442, 0.9982, 0.3632], ["In", 0.5, 0.747, 0.3642], ["In", 0.7487, 0.4991, 0.3659], ["Sb", 0.125, 0.125, 0.3183], ["Sb", 0.375, 0.375, 0.3183], ["Sb", 0.125, 0.625, 0.3183], ["Sb", 0.375, 0.875, 0.3183], ["Sb", 0.625, 0.125, 0.3183], ["Sb", 0.875, 0.375, 0.3183], ["Sb", 0.625, 0.625, 0.3183], ["Sb", 0.875, 0.875, 0.3183], ["In", 0.0, 0.0, 0.2728], ["In", 0.25, 0.25, 0.2728], ["In", 0.0, 0.5, 0.2728], ["In", 0.25, 0.75, 0.2728], ["In", 0.5, 0.0, 0.2728], ["In", 0.75, 0.25, 0.2728], ["In", 0.5, 0.5, 0.2728], ["In", 0.75, 0.75, 0.2728], ["Sb", 0.125, 0.375, 0.2274], ["Sb", 0.375, 0.125, 0.2274], ["Sb", 0.125, 0.875, 0.2274], ["Sb", 0.375, 0.625, 0.2274], ["Sb", 0.625, 0.375, 0.2274], ["Sb", 0.875, 0.125, 0.2274], ["Sb", 0.625, 0.875, 0.2274], ["Sb", 0.875, 0.625, 0.2274], ["In", 0.0, 0.25, 0.1819], ["In", 0.25, 0.0, 0.1819], ["In", 0.0, 0.75, 0.1819], ["In", 0.25, 0.5, 0.1819], ["In", 0.5, 0.25, 0.1819], ["In", 0.75, 0.0, 0.1819], ["In", 0.5, 0.75, 0.1819], ["In", 0.75, 0.5, 0.1819], ["Sb", 0.125, 0.125, 0.1364], ["Sb", 0.375, 0.375, 0.1364], ["Sb", 0.125, 0.625, 0.1364], ["Sb", 0.375, 0.875, 0.1364], ["Sb", 0.625, 0.125, 0.1364], ["Sb", 0.875, 0.375, 0.1364], ["Sb", 0.625, 0.625, 0.1364], ["Sb", 0.875, 0.875, 0.1364], ["In", 0.0086, 0.996, 0.0885], ["In", 0.2476, 0.2496, 0.0919], ["In", 0.9992, 0.5032, 0.0899], ["In", 0.246, 0.7571, 0.0886], ["In", 0.4971, 0.9988, 0.0926], ["In", 0.7511, 0.2515, 0.0928], ["In", 0.5023, 0.4989, 0.0919], ["In", 0.7567, 0.7468, 0.091], ["Sb", 0.1216, 0.37, 0.0462], ["Sb", 0.3706, 0.12, 0.0474], ["Sb", 0.1284, 0.8767, 0.0348], ["Sb", 0.3849, 0.6306, 0.0478], ["Sb", 0.6391, 0.3839, 0.0462], ["Sb", 0.8809, 0.1349, 0.0486], ["Sb", 0.6208, 0.8694, 0.0494], ["Sb", 0.8878, 0.6369, 0.0424], ["In", 0.9756, 0.2736, 0.9992], ["In", 0.2772, 0.9932, 0.9911], ["In", 0.0042, 0.748, 0.9849], ["In", 0.2769, 0.4797, 0.0115], ["In", 0.5132, 0.2441, 0.0122], ["In", 0.7328, 0.0185, 0.014], ["In", 0.5458, 0.7111, 0.0044], ["In", 0.7616, 0.5076, 0.9991], ["O", 0.3073, 0.7142, 0.5126], ["O", 0.9142, 0.558, 0.5766], ["O", 0.1952, 0.7211, 0.8326], ["O", 0.0321, 0.1805, 0.9581], ["Si", 0.3575, 0.8274, 0.5154], ["Hf", 0.6492, 0.3531, 0.629], ["O", 0.942, 0.9824, 0.7812], ["Si", 0.2027, 0.076, 0.7521], ["Si", 0.7034, 0.6678, 0.8048], ["Si", 0.6991, 0.2058, 0.5515], ["Hf", 0.0886, 0.2915, 0.7782], ["O", 0.4017, 0.258, 0.6866], ["O", 0.5207, 0.1061, 0.7097], ["O", 0.7774, 0.2574, 0.739], ["Si", 0.8989, 0.6072, 0.5366], ["Si", 0.9979, 0.541, 0.7692], ["O", 0.4722, 0.5796, 0.6134], ["O", 0.8798, 0.084, 0.6226], ["Si", 0.594, 0.77, 0.5224], ["O", 0.339, 0.8693, 0.4726], ["Si", 0.6508, 0.9036, 0.7927], ["O", 0.604, 0.7592, 0.884], ["Si", 0.4332, 0.8546, 0.9422], ["O", 0.6432, 0.6094, 0.9805], ["O", 0.8494, 0.3197, 0.4847], ["O", 0.4254, 0.0547, 0.8112], ["O", 0.9353, 0.3524, 0.5494], ["O", 0.2181, 0.3807, 0.7923], ["O", 0.7973, 0.9765, 0.9664], ["O", 0.9948, 0.011, 0.6877], ["O", 0.2844, 0.4866, 0.6194], ["O", 0.5418, 0.0186, 0.5823], ["O", 0.0571, 0.9875, 0.8374], ["Si", 0.8836, 0.6397, 0.8613], ["O", 0.7789, 0.9046, 0.9], ["O", 0.275, 0.3096, 0.9337], ["O", 0.4965, 0.2013, 0.7733], ["Hf", 0.8294, 0.8669, 0.5373], ["O", 0.5548, 0.9315, 0.7672], ["Si", 0.7627, 0.5752, 0.6542], ["Si", 0.3944, 0.3756, 0.7006], ["O", 0.3042, 0.075, 0.9406], ["Si", 0.6005, 0.4145, 0.548], ["O", 0.0738, 0.4537, 0.7507], ["Si", 0.7941, 0.5718, 0.7355], ["Si", 0.3899, 0.3297, 0.9503], ["Si", 0.9305, 0.2338, 0.5644], ["O", 0.2433, 0.0214, 0.8601], ["O", 0.6256, 0.7092, 0.4859], ["O", 0.3166, 0.8272, 0.9337], ["O", 0.8029, 0.3488, 0.8049], ["O", 0.6154, 0.6048, 0.8262], ["Hf", 0.9284, 0.4696, 0.9328], ["Hf", 0.6143, 0.605, 0.5972], ["O", 0.7281, 0.787, 0.9546], ["Si", 0.6441, 0.2703, 0.8773], ["O", 0.4415, 0.3486, 0.8079], ["O", 0.6696, 0.8744, 0.5226], ["O", 0.3888, 0.3768, 0.9916], ["O", 0.616, 0.3907, 0.8755], ["Hf", 0.2682, 0.1402, 0.8906], ["O", 0.9158, 0.5939, 0.7425], ["O", 0.6452, 0.1917, 0.5928], ["O", 0.896, 0.3406, 0.9003], ["Si", 0.9139, 0.4022, 0.5071], ["O", 0.9482, 0.4921, 0.8049], ["O", 0.0204, 0.3012, 0.8257], ["O", 0.6631, 0.499, 0.6459], ["O", 0.5832, 0.2048, 0.8484], ["O", 0.4992, 0.1306, 0.6389], ["Si", 0.3844, 0.5356, 0.6399], ["O", 0.1351, 0.8597, 0.8864], ["O", 0.313, 0.2523, 0.8522], ["O", 0.063, 0.0453, 0.4902], ["O", 0.076, 0.446, 0.6155], ["O", 0.7985, 0.1793, 0.9392], ["O", 0.8944, 0.2167, 0.6794], ["O", 0.7524, 0.9393, 0.771], ["Si", 0.5118, 0.3246, 0.7712], ["Si", 0.8499, 0.2259, 0.9017], ["O", 0.3442, 0.6291, 0.6659], ["Hf", 0.637, 0.9122, 0.8851], ["Si", 0.146, 0.8566, 0.6497], ["O", 0.9083, 0.5208, 0.8752], ["O", 0.8457, 0.8761, 0.4795], ["O", 0.8871, 0.3919, 0.9788], ["O", 0.216, 0.7823, 0.6743], ["O", 0.3496, 0.3666, 0.4703], ["Si", 0.6787, 0.1468, 0.9423], ["Si", 0.5218, 0.4595, 0.891], ["O", 0.4726, 0.3851, 0.7355], ["O", 0.6684, 0.3148, 0.534], ["O", 0.6641, 0.1141, 0.5242], ["Si", 0.7957, 0.9911, 0.6231], ["O", 0.0073, 0.6333, 0.5158], ["O", 0.483, 0.8343, 0.521], ["O", 0.1363, 0.0002, 0.5587], ["O", 0.977, 0.2359, 0.7464], ["O", 0.8442, 0.0782, 0.7298], ["O", 0.994, 0.689, 0.8485], ["Hf", 0.5096, 0.6593, 0.8579], ["O", 0.8199, 0.1892, 0.5557], ["O", 0.4157, 0.7092, 0.816], ["Si", 0.0768, 0.7135, 0.8166], ["O", 0.5692, 0.5687, 0.9043], ["O", 0.0235, 0.4237, 0.4892], ["Si", 0.5068, 0.1913, 0.6786], ["O", 0.1338, 0.2373, 0.8975], ["Si", 0.9374, 0.9032, 0.6804], ["Si", 0.9466, 0.1733, 0.6419], ["O", 0.8404, 0.9112, 0.6531], ["O", 0.0124, 0.5826, 0.959], ["Si", 0.1321, 0.5954, 0.9458], ["Hf", 0.9233, 0.4373, 0.6083], ["O", 0.9439, 0.1529, 0.8909], ["O", 0.8537, 0.5129, 0.5107], ["O", 0.9481, 0.9579, 0.5392], ["Si", 0.1671, 0.5282, 0.6143], ["O", 0.6708, 0.5116, 0.5601], ["Hf", 0.4443, 0.1867, 0.8302], ["O", 0.0261, 0.8338, 0.6609], ["O", 0.4849, 0.9229, 0.9085], ["Si", 0.1338, 0.9734, 0.8714], ["Si", 0.8134, 0.8734, 0.9424], ["O", 0.664, 0.7836, 0.8026], ["Si", 0.8552, 0.9691, 0.7501], ["O", 0.6354, 0.1362, 0.9846], ["Si", 0.1032, 0.062, 0.6769], ["O", 0.2163, 0.4189, 0.8765], ["O", 0.067, 0.148, 0.6475], ["O", 0.0765, 0.4041, 0.9311], ["Si", 0.3083, 0.665, 0.8303], ["Si", 0.5911, 0.0907, 0.6137], ["O", 0.013, 0.1549, 0.549], ["Hf", 0.2173, 0.7453, 0.9035], ["O", 0.083, 0.6239, 0.7846], ["O", 0.1435, 0.6114, 0.9017], ["O", 0.6261, 0.0503, 0.9203], ["Si", 0.2295, 0.6598, 0.678], ["Si", 0.0466, 0.1568, 0.9156], ["O", 0.7824, 0.9364, 0.5835], ["O", 0.1675, 0.5887, 0.5744], ["Hf", 0.4641, 0.05, 0.7571], ["Si", 0.0399, 0.0399, 0.534], ["O", 0.5946, 0.7174, 0.5617], ["Hf", 0.2213, 0.5068, 0.7547], ["O", 0.3038, 0.8897, 0.5491], ["O", 0.3183, 0.0436, 0.7449], ["O", 0.5224, 0.4494, 0.5168], ["Si", 0.1844, 0.8877, 0.5638], ["O", 0.2871, 0.4166, 0.7183], ["Si", 0.8767, 0.1964, 0.7241], ["O", 0.1408, 0.9785, 0.7689], ["O", 0.447, 0.2191, 0.9575], ["O", 0.5008, 0.7587, 0.953], ["O", 0.8698, 0.5165, 0.6498], ["Hf", 0.4642, 0.071, 0.9342], ["O", 0.2882, 0.5567, 0.8078], ["O", 0.8171, 0.6861, 0.8945], ["O", 0.1078, 0.0518, 0.9066], ["O", 0.4416, 0.498, 0.8594], ["O", 0.5529, 0.3795, 0.588], ["O", 0.1261, 0.8058, 0.5375], ["O", 0.155, 0.112, 0.7124], ["O", 0.7637, 0.2389, 0.8699], ["O", 0.4684, 0.0411, 0.4977], ["O", 0.1801, 0.1733, 0.779], ["O", 0.3366, 0.6719, 0.8754], ["O", 0.4575, 0.3959, 0.9217], ["O", 0.7906, 0.5378, 0.9422], ["Si", 0.1731, 0.3563, 0.911], ["O", 0.7331, 0.6633, 0.6247], ["Hf", 0.3133, 0.4064, 0.8347], ["O", 0.7187, 0.6282, 0.7635], ["O", 0.1637, 0.6246, 0.4725], ["O", 0.2123, 0.6228, 0.7205], ["Hf", 0.6944, 0.6596, 0.9274], ["O", 0.4313, 0.9493, 0.9735], ["O", 0.8129, 0.65, 0.8246], ["O", 0.7794, 0.4506, 0.7403], ["O", 0.8903, 0.8785, 0.7212], ["Hf", 0.1574, 0.6627, 0.5283], ["O", 0.928, 0.8306, 0.9472], ["O", 0.4225, 0.1256, 0.8866], ["O", 0.9543, 0.2597, 0.6085], ["O", 0.432, 0.4478, 0.667], ["O", 0.1511, 0.7179, 0.9579], ["Si", 0.0494, 0.9425, 0.7955], ["O", 0.6287, 0.3547, 0.7758], ["O", 0.7864, 0.3573, 0.6106], ["O", 0.6232, 0.2422, 0.921], ["O", 0.8381, 0.7158, 0.5376], ["Si", 0.7474, 0.3526, 0.7649], ["Hf", 0.9064, 0.3877, 0.8399], ["O", 0.1739, 0.9741, 0.6595], ["O", 0.0515, 0.8192, 0.7968], ["O", 0.6012, 0.2702, 0.672], ["O", 0.6416, 0.9548, 0.8341], ["O", 0.6846, 0.0358, 0.6355], ["O", 0.1722, 0.8456, 0.6058], ["O", 0.2211, 0.5255, 0.9621], ["Hf", 0.5715, 0.9981, 0.5308], ["O", 0.7598, 0.6159, 0.6962], ["O", 0.15, 0.6079, 0.6489]]}, "definitions": "The barrier for holes is the channel's valence edge less the insulator's, and that for electrons is the insulator's conduction edge less the channel's. By our own rule, the glass's valence edge passes over one filled level for every 20 anions, which in oxides usually puts it 0.2 to 0.7 eV under the highest, and with nitrogen can put it further. Its conduction edge passes over up to as many empty levels that are spread over fewer than ten atoms.", "notes_on_the_results": {"caveats": ["The channel has next to no gap in this calculation, and any that the real one has would lower the barrier for electrons."]}, "run_times": ["r²SCAN and HSE06 on the channel's crystal in our DFT code (8 atoms): 59 s on 16 vCPUs (AMD EPYC).", "melt, quench and vibrations of the glass with PET-MAD, 6 runs (111 atoms): 2,100 to 2,562 s each on 4 vCPUs (AMD EPYC).", "r²SCAN relaxation of the glass in our DFT code, 6 runs (111 atoms): 136 to 384 s each on 16 vCPUs (AMD EPYC, Intel Xeon).", "levels of the glass in our DFT code, once with HSE06 and twice with dielectric-dependent PBE0, 6 runs (111 atoms): 381 to 595 s each on 16 vCPUs (AMD EPYC, Intel Xeon).", "melt and quench of the insulator on the channel with PET-MAD, 10 runs (292 atoms): 833 to 1,866 s each on 16 vCPUs (AMD EPYC, Intel Xeon).", "r²SCAN relaxation of the stack in our DFT code, 10 runs (292 atoms): 406 to 2,003 s each on 16 vCPUs (AMD EPYC, Intel Xeon)."]}